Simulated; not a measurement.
{"formula": "GaAs", "crystal": "GaAs", "space_group": "F-43m", "property": "how much a point defect lowers the lattice thermal conductivity", "of": {"defect": "Mg between the atoms", "charge": 2, "unpaired_electrons": 0, "masses_amu": {"Mg": 24.3}, "1e20_per_cm3_as_percent_of_the_atoms": 0.23}, "series": ["Defects between the atoms in GaAs, at a charge of +2, as scatterers of heat", "Mg between the atoms in GaAs, at each charge, as a scatterer of heat", "Mg between the atoms in different crystals, at a charge of +2, as a scatterer of heat"], "method": {"programs": "VASP 6.6.1 for the forces, phono3py 4.13 for three-phonon scattering and the Boltzmann equation, FourPhonon 1.3 for four-phonon scattering, and our own scripts for the sum over the three lowest branches, isotope scattering (by Tamura's formula), relaxations, force constants and T-matrix", "steps": ["The defect's spin and starting structure were taken from a separate search of ours in VASP, among several structures. By that search's energies in r²SCAN, set against HSE06's band edges, this is its stable charge for Fermi levels from 0 to 1.08 eV above the valence-band top, in a gap of 1.36 eV.", "It was relaxed in r²SCAN in supercells of 64 and 216 sites, and from r²SCAN's structure in HSE06 and in PBEsol in 64, each at that method's own lattice constants, in a uniform background charge. Since one k-point can distort a defect in the small supercell, r²SCAN relaxed it there with 4 symmetric ones, and the force that one alone then leaves was taken out of the other two methods' relaxations. Its distances and stretching constants are given for the large supercell in r²SCAN, and for the small one in the other two.", "In each of those, force constants were calculated for the guest and its first neighbours, and for any far-moved or spin-bearing atoms and their neighbours, by moves of ±0.02 Å, with symmetry used for equivalent atoms. HSE06 and PBEsol take the change from the small supercell to the large one from r²SCAN. Further out, to about 11 Å, the change in the force constants comes from the defect's strain and the pure crystal's third-order constants.", "Each phonon's rate of scattering is the T-matrix's, which holds to all orders for one defect in an endless crystal (after Mingo and others, 2010). It's averaged over the defect's orientations, multiplied by the concentration, and added to the phonon's other rates. A rate that is given for a frequency is a weighted mean over the phonons within about 12% of it, each scaled to it as the fourth power (or within about 20% and as the square, for the pure crystal's). So near a sharp resonance it can be far from the rate at that very frequency. Mass and bonds interfere, so their separate parts don't add up to the whole. A resonance here is a frequency at which one scattering channel's phase shift rises through an odd multiple of π/2, where that channel scatters as strongly as it can. It may be sharp or very broad, and is counted only if the shift goes on by at least 0.1π before it falls back. The shifts are found with the crystal's spectrum smoothed over about 0.2% of its highest frequency, so a resonance that needs a sharper feature of that spectrum, such as a flat band's edge, isn't counted. In 200 tests on coarser grids of frequencies and wavevectors, 96% gave the same result within 3%. In the others the lowest resonance moved by up to 60%, or was found on only one grid.", "The pure crystal was relaxed in each method, at 0 K and with no thermal expansion. HSE06's was relaxed in r²SCAN with the hybrid's change in the forces and stress added, as found in a supercell of 64 atoms.", "Its harmonic force constants come from moving each atom by ±0.02 Å, in r²SCAN in a supercell of 216 atoms. HSE06's and PBEsol's are those, plus the method's own difference from r²SCAN in 64 atoms. Each supercell has one k-point, away from Γ, and a cutoff of 420 eV. The host's Ga has its d shell in the PAW core. The dipoles' long-range part has VASP's Born charges in PBEsol, and the electronic permittivity in r²SCAN from our DFT code. It's multiplied by 1.01 in HSE06 and 0.88 in PBEsol, as fitted to their distant force constants.", "Its third- and fourth-order constants were fitted to the forces in small, randomly shaken supercells, in r²SCAN and in PBEsol. HSE06 has no fit of its own. It takes r²SCAN's, with the third order multiplied by 1.03, the ratio of the two methods' cubic forces in one shaken supercell.", "The conductivity is the lattice's alone, with three-phonon, four-phonon and natural isotope scattering, and is a mean over directions unless one is named. Relaxation times were summed over a mesh of 29,791 wavevectors, except in the three lowest branches, which our own script summed over 6,000 distinct ones that crowd towards Γ. There the three- and four-phonon rates are interpolated, with the three-phonon ones near Γ calculated on meshes two and four times as fine. For longer waves than were calculated, both are taken to fall as the square of the frequency. What the full solution of the Boltzmann equation adds to the relaxation times' result was taken from a mesh of 9,261 wavevectors, and the tunnelling between branches was added."], "known_error": "This method missed our pass mark against measurements at 300 K. For 11 impurities that give few free carriers, r²SCAN's added thermal resistivity is typically off by a factor of 1.6, either way, where the mark was 1.5. The worst three are off by 2.5 to 3, and the conductivity itself typically by 22%. Of 21 pairs of their samples that differ clearly, 15 are in the right order. A twelfth impurity gave no result. No interstitial is in that check. It's much worse for dopants that give free carriers. For five in Si, 3C-SiC and GaN, the measured added resistivity is typically four times r²SCAN's, and can be far more, probably because the carriers' own scattering is left out. So these values aren't those of a crystal with that many free carriers. The change in the force constants is cut off beyond the nearest atoms, in every method alike. Against r²SCAN's own forces for a frozen sound wave, on ten dopants, that put the bonds' part of the scattering off by about 10% in the middle of the acoustic band, and by a typical factor of 1.5 (2.7 at worst) at the lowest frequencies tested, either way. Against published calculations of 12 defects, r²SCAN's added resistivity is within 40% for nine. For three shallow dopants it's about two to four times smaller than theirs, which we haven't explained."}, "results": {"r²SCAN": {"mean_conductivity_at_300_K_without_free_carriers_W_per_m_K": {"pure": 43.2, "1e17 per cm³": 43.1, "1e18 per cm³": 42.9, "1e19 per cm³": 40.9, "1e20 per cm³": 30.8, "1e21 per cm³": 16.4}, "defects_per_cm3_that_lower_it_by": {"a tenth": 2.1e+19, "half": 4e+20}, "with_1e20_defects_per_cm3": {"fall_at_300_K_percent": 29, "added_thermal_resistivity_at_300_K_m_K_per_kW": 9.3, "conductivity_at_300_K_with_part_of_the_scattering_W_per_m_K": {"the change of the bonds alone, as if the guest had no mass": 31.3}, "other_conductivities_W_per_m_K": {"at 200 K": {"pure": 70.5, "with_defects": 45.2}, "at 400 K": {"pure": 30.7, "with_defects": 23.5}, "at 600 K": {"pure": 19.0, "with_defects": 15.9}, "with boundaries that limit free paths to 20 nm, at 300 K": {"pure": 7.19, "with_defects": 5.42}, "with boundaries that limit free paths to 100 nm, at 300 K": {"pure": 16.6, "with_defects": 11.1}, "with boundaries that limit free paths to 1000 nm, at 300 K": {"pure": 31.2, "with_defects": 20.7}}, "below_which_half_of_the_heat_is_carried_by_relaxation_times_at_300_K": {"frequency_THz": {"pure": 1.8}, "free_path_nm": {"pure": 190}}, "mean_scattering_rates_of_phonons_at_300_K_per_ns": {"0.5 THz": {"by_the_defects": 0.0069, "by_their_bonds_alone": 0.0054, "in_the_pure_crystal": 2.2}, "1 THz": {"by_the_defects": 0.17, "by_their_bonds_alone": 0.13, "in_the_pure_crystal": 4.8}, "1.5 THz": {"by_the_defects": 1.7, "by_their_bonds_alone": 1.3, "in_the_pure_crystal": 9.0}, "2 THz": {"by_the_defects": 22, "by_their_bonds_alone": 21, "in_the_pure_crystal": 30}, "3 THz": {"by_the_defects": 58, "by_their_bonds_alone": 59, "in_the_pure_crystal": 49}, "4 THz": {"by_the_defects": 77, "by_their_bonds_alone": 52, "in_the_pure_crystal": 85}}}, "lowest_resonance": {"frequency_THz": 3.5}, "the_guest's_neighbours": [{"to": "4 As", "distance_Å": 2.54, "stretching_constant_eV_per_Å2": 4.4}, {"to": "6 Ga", "distance_Å": 2.96, "stretching_constant_eV_per_Å2": 1.7}], "principal_stiffnesses_against_moving_that_atom_alone_eV_per_Å2": {"Mg": [7.2, 7.2, 7.2]}}, "HSE06": {"mean_conductivity_at_300_K_without_free_carriers_W_per_m_K": {"pure": 46.9, "1e17 per cm³": 46.9, "1e18 per cm³": 46.6, "1e19 per cm³": 44.3, "1e20 per cm³": 33.1, "1e21 per cm³": 17.6}, "defects_per_cm3_that_lower_it_by": {"a tenth": 2e+19, "half": 3.8e+20}, "with_1e20_defects_per_cm3": {"fall_at_300_K_percent": 30, "added_thermal_resistivity_at_300_K_m_K_per_kW": 8.9, "conductivity_at_300_K_with_part_of_the_scattering_W_per_m_K": {"the change of the bonds alone, as if the guest had no mass": 33.7}, "other_conductivities_W_per_m_K": {"at 200 K": {"pure": 76.5, "with_defects": 48.4}, "at 400 K": {"pure": 33.4, "with_defects": 25.3}, "at 600 K": {"pure": 20.8, "with_defects": 17.1}, "with boundaries that limit free paths to 20 nm, at 300 K": {"pure": 7.42, "with_defects": 5.54}, "with boundaries that limit free paths to 100 nm, at 300 K": {"pure": 17.3, "with_defects": 11.3}, "with boundaries that limit free paths to 1000 nm, at 300 K": {"pure": 33.3, "with_defects": 21.7}}, "below_which_half_of_the_heat_is_carried_by_relaxation_times_at_300_K": {"frequency_THz": {"pure": 1.8}, "free_path_nm": {"pure": 220}}, "mean_scattering_rates_of_phonons_at_300_K_per_ns": {"0.5 THz": {"by_the_defects": 0.0063, "by_their_bonds_alone": 0.0049, "in_the_pure_crystal": 1.9}, "1 THz": {"by_the_defects": 0.15, "by_their_bonds_alone": 0.12, "in_the_pure_crystal": 4.4}, "1.5 THz": {"by_the_defects": 1.6, "by_their_bonds_alone": 1.2, "in_the_pure_crystal": 7.9}, "2 THz": {"by_the_defects": 21, "by_their_bonds_alone": 19, "in_the_pure_crystal": 27}, "3 THz": {"by_the_defects": 60, "by_their_bonds_alone": 61, "in_the_pure_crystal": 50}, "4 THz": {"by_the_defects": 64, "by_their_bonds_alone": 46, "in_the_pure_crystal": 70}}}, "lowest_resonance": {"frequency_THz": 3.5}, "the_guest's_neighbours": [{"to": "4 As", "distance_Å": 2.54, "stretching_constant_eV_per_Å2": 4.5}, {"to": "6 Ga", "distance_Å": 2.94, "stretching_constant_eV_per_Å2": 1.8}], "principal_stiffnesses_against_moving_that_atom_alone_eV_per_Å2": {"Mg": [7.2, 7.2, 7.2]}}, "PBEsol": {"mean_conductivity_at_300_K_without_free_carriers_W_per_m_K": {"pure": 36.9, "1e17 per cm³": 36.9, "1e18 per cm³": 36.8, "1e19 per cm³": 35.3, "1e20 per cm³": 27.3, "1e21 per cm³": 15.1}, "defects_per_cm3_that_lower_it_by": {"a tenth": 2.5e+19, "half": 4.9e+20}, "with_1e20_defects_per_cm3": {"fall_at_300_K_percent": 26, "added_thermal_resistivity_at_300_K_m_K_per_kW": 9.6, "conductivity_at_300_K_with_part_of_the_scattering_W_per_m_K": {"the change of the bonds alone, as if the guest had no mass": 27.8}, "other_conductivities_W_per_m_K": {"at 200 K": {"pure": 61.0, "with_defects": 40.5}, "at 400 K": {"pure": 26.2, "with_defects": 20.7}, "at 600 K": {"pure": 16.1, "with_defects": 13.7}, "with boundaries that limit free paths to 20 nm, at 300 K": {"pure": 6.14, "with_defects": 4.7}, "with boundaries that limit free paths to 100 nm, at 300 K": {"pure": 13.6, "with_defects": 9.39}, "with boundaries that limit free paths to 1000 nm, at 300 K": {"pure": 25.8, "with_defects": 17.7}}, "below_which_half_of_the_heat_is_carried_by_relaxation_times_at_300_K": {"frequency_THz": {"pure": 1.6}, "free_path_nm": {"pure": 250}}, "mean_scattering_rates_of_phonons_at_300_K_per_ns": {"0.5 THz": {"by_the_defects": 0.0092, "by_their_bonds_alone": 0.0072, "in_the_pure_crystal": 1.9}, "1 THz": {"by_the_defects": 0.24, "by_their_bonds_alone": 0.18, "in_the_pure_crystal": 5.0}, "1.5 THz": {"by_the_defects": 4.0, "by_their_bonds_alone": 3.3, "in_the_pure_crystal": 11}, "2 THz": {"by_the_defects": 35, "by_their_bonds_alone": 34, "in_the_pure_crystal": 44}, "3 THz": {"by_the_defects": 71, "by_their_bonds_alone": 72, "in_the_pure_crystal": 70}, "4 THz": {"by_the_defects": 130, "by_their_bonds_alone": 91, "in_the_pure_crystal": 130}}}, "lowest_resonance": {"frequency_THz": 3.2}, "the_guest's_neighbours": [{"to": "4 As", "distance_Å": 2.55, "stretching_constant_eV_per_Å2": 4.2}, {"to": "6 Ga", "distance_Å": 2.94, "stretching_constant_eV_per_Å2": 1.7}], "principal_stiffnesses_against_moving_that_atom_alone_eV_per_Å2": {"Mg": [6.8, 6.8, 6.8]}}}, "agreement": "At 300 K, 1e20 of these defects per cm³ lower the mean conductivity by 29% in r²SCAN, 30% in HSE06 and 26% in PBEsol. So the methods agree closely on the added resistivity, whose largest value is 1.07 times the smallest. The lowest resonance is at 3.5 THz in r²SCAN, 3.5 THz in HSE06 and 3.2 THz in PBEsol.", "structure": {"host": {"cell_in_Å": {"r²SCAN": {"a": 5.672}, "HSE06": {"a": 5.667}, "PBEsol": {"a": 5.683}}, "sites_in_r²SCAN": [["Ga", "4a", 0.0, 0.0, 0.0], ["As", "4c", 0.25, 0.25, 0.25]], "starting_structure": "a measured one from the Crystallography Open Database"}, "the_guest's_place_in_r²SCAN_as_fractions_of_the_cell": [0.5, 0.0, 0.0], "nearby_atoms_in_r²SCAN_in_Å_from_the_guest_with_x_along_a_and_y_in_the_plane_of_a_and_b": [["Mg", 0.0, 0.0, 0.0], ["As", -1.47, 1.47, 1.47], ["As", 1.47, -1.47, 1.47], ["As", -1.47, -1.47, -1.47], ["As", 1.47, 1.47, -1.47], ["Ga", 0.0, 2.95, 0.0], ["Ga", 2.95, 0.0, 0.0], ["Ga", 0.0, 0.0, -2.95], ["Ga", -2.96, 0.0, 0.0], ["Ga", 0.0, 0.0, 2.96], ["Ga", 0.0, -2.96, 0.0]]}, "notes": {"on all the methods": ["These values are for this defect alone, spread at random, with no clusters or precipitates. The higher concentrations may be far more than the crystal can dissolve.", "A charged defect comes with free carriers or with other defects that balance its charge, and their own scattering is left out, as is any heat that carriers conduct. For a shallow dopant, the free carriers can scatter more than the dopant does.", "The charge's pull on the ions is included only within the supercell. In 16 tests in r²SCAN, carrying it on to 11 Å by Coulomb's law typically raised the added resistivity by about 10% (from −4 to +21%), so it's probably a little low here, unless other charges screen that pull. The rates at the lowest frequencies typically rose by half, and at most nearly threefold, while some others fell. In 56 more tests it moved the lowest resonance by over 10% in about a tenth, and at most by a factor of two.", "Spin–orbit coupling is left out.", "In r²SCAN, the added resistivity at 1e20 per cm³ changes by 0.95% without the finest mesh of wavevectors, by relaxation times.", "The pure crystal's own force constants and scattering rates were calculated once beforehand, in 113 core-hours, which the runs below leave out.", "VASP prints its BRMIX warning once in a charged cell's first, rough run, since that starts from neutral atoms' density. That one is harmless."]}, "run_times": ["r²SCAN relaxation in VASP, 2 runs (65 to 217 atoms): 255 to 873 s each on 32 vCPUs (AMD EPYC).", "r²SCAN relaxation in VASP (65 atoms): 73 s on 16 vCPUs (AMD EPYC).", "r²SCAN force constants in VASP (65 atoms): 716 s on 16 vCPUs (Intel Xeon).", "the change in the force constants, and the supercell's stability, 4 runs: 1 to 2 s each on 4 vCPUs (AMD EPYC).", "r²SCAN force constants in VASP, 3 runs (217 atoms): 1,122 to 2,089 s each on 32 vCPUs (AMD EPYC).", "the T-matrix, and the Boltzmann equation in phono3py, 3 runs: 282 to 384 s each on 16 vCPUs (AMD EPYC, Intel Xeon).", "the scattering's phase shifts, for any resonances, 3 runs: 78 to 100 s each on 16 vCPUs (AMD EPYC).", "HSE06 relaxation in VASP (65 atoms): 282 s on 16 vCPUs (AMD EPYC).", "HSE06 force constants in VASP (65 atoms): 1,416 s on 16 vCPUs (AMD EPYC).", "PBEsol relaxation in VASP (65 atoms): 52 s on 16 vCPUs (AMD EPYC).", "PBEsol force constants in VASP (65 atoms): 325 s on 16 vCPUs (AMD EPYC)."]}